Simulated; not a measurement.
{"formula": "Cu2AlF6", "space_group": "Pnnm", "property": "orbital make-up of the electronic states", "method": {"name": "r²SCAN+U (U = 3 eV on Cu), with Löwdin's projections of the states", "program": "our DFT code", "known_error": "In our tests on eleven compounds of Cr to Ni, VASP's U, which acts on other orbitals than our DFT code's, gave the d states 1 to 9 points more of the valence edge, in one made the lowest empty state another band's, and moved the d states' centre up by up to 0.4 eV and the anion's p down by up to 0.6 in the five where those were compared, while another choice of orbitals often changes a share by 10 to 60% of itself."}, "notes": ["Our DFT code projects the states on free atoms' orbitals, made orthogonal by Löwdin's method, and our own script averages over energy, so counts and shares are approximate.", "A shell's centre is the mean energy of the middle 80% of its filled states, over all its element's atoms, and its marks are the means around their 10% and 90% points. Its count includes its share of the bonds, so a formally empty shell has one too.", "What a shell has below the lowest energy that is counted, as in the 2s bands of N, O and F, is left out, so its count can be short.", "Energies are from the valence-band top, and states are counted down to −12 eV. A shell may have gaps between its marks, so its centre is a mean and needn't be a level. Weight in a distant band can pull a mark far out, and the centre too.", "The U lowers the filled states of the shell that it acts on and raises the empty ones, so these figures depend on its size.", "The shares of the highest filled and the lowest empty state are means over any states that are degenerate with them. Those within 0.3 eV can differ, since a flatter band nearby can outweigh that state.", "The rest of the states lies in shells that aren't named, such as most elements' outer s, or in no orbital, as between the atoms. Most metals' empty p shells aren't projected on, so their neighbours' counts and shares take in part of that weight.", "The remaining notes are on the crystal's structure and ground state.", "In our tests on five chlorides and bromides, the gap in r²SCAN with a U was up to 1.5 eV too narrow. We have tested no fluoride, whose gap may be several eV too narrow.", "r²SCAN+U can choose the wrong magnetic order, or give one to a crystal that really has none."], "caution": "The crystal's structure or ground state is in some doubt; see the notes after the results.", "values": {"filled_shells": {"Cu 3d": {"electrons_per_atom": 9.5, "centre_eV": -2.8, "lower_mark_eV": -5.3, "upper_mark_eV": -1.6}, "Al 3p": {"electrons_per_atom": 0.5, "centre_eV": -7.29, "lower_mark_eV": -7.9, "upper_mark_eV": -4.9}, "F 2p": {"electrons_per_atom": 5.7, "centre_eV": -6.05, "lower_mark_eV": -7.8, "upper_mark_eV": -4.1}}, "shares_within_0.3_eV_of_the_valence_band_top_percent": {"Cu 3d": 87, "F 2p": 10, "the rest": 2}, "shares_within_0.3_eV_of_the_conduction_band_bottom_percent": {"Cu 3d": 85, "F 2p": 13, "the rest": 2}, "shares_of_the_highest_filled_state_percent": {"Cu 3d": 87, "F 2p": 11, "the rest": 2}, "shares_of_the_lowest_empty_state_percent": {"Cu 3d": 85, "F 2p": 13, "the rest": 2}, "other_spins_edge_below_the_valence_band_top_eV": 1.98, "other_spins_edge_above_the_conduction_band_bottom_eV": 2.26, "top_and_bottom_have_opposite_spins": false}, "structure": {"cell": {"a": 4.868, "b": 5.328, "c": 8.431}, "sites": [["Cu", "4e", 0, 0, 0.1937], ["Al", "2c", 0, 0.5, 0], ["F", "4g", 0.1709, 0.1945, 0], ["F", "8h", 0.2238, 0.624, 0.1517]], "relaxed_in": "r²SCAN+U (U = 3 eV on Cu)", "starting_structure": "a calculated one from the Alexandria database"}, "ground_state": {"method": "r²SCAN+U", "program": "our DFT code", "energy_above_hull_meV_per_atom": 93, "magnetic_order": "ferromagnetic", "kind_of_order_is_decided_in_this_method": false}, "notes_on_the_results": {"notes": ["The remaining notes are on the crystal's structure and ground state.", "The lowest calculated mixture of competing phases rests on the fitted energy of Cu, with which that metal's compounds are usually off by 0.1 eV for each of its atoms, and seldom by over 0.3. Alloys and other metal-rich compounds of Cu are left out in r²SCAN+U, and one of them might lower the mixture.", "The magnetic order is undecided, since the lowest states are too close to rank with confidence.", "The electrons with a U may settle in several states, and this is the lowest that a search found in this cell."]}, "run_times": {"this_property": ["Our DFT code, r²SCAN+U single point with density of states (18 atoms, 144 k-points, 924-point k-mesh for the density of states, spin-polarised): 58 s on 16 vCPUs (AMD EPYC)."]}}